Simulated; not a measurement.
{"formula": "NiAl0.733Sc0.267", "space_group": "Pm-3m", "property": "random alloy", "of": {"alloy": "NiAl1-xScx", "x": 0.267}, "method": {"name": "r²SCAN on a special quasirandom cell of 60 atoms, at 0 K and without the entropy of mixing", "program": "The DFT code, and icet 4.0 for the arrangement", "known_error": "We have no test on such alloys, and in our tests on eight alloys of two metals, the mixing energy missed the measured or fitted one by 17 meV per atom on average, and by 48 in Cu–Au."}, "notes": ["Neither end member was found to have moments, and the cell was calculated without spin.", "The distances are means over each shared site's 8 nearest atoms."], "values": {"mixing_energy_meV_per_atom": 19.4, "interaction_parameter_eV_per_shared_site": 0.198, "formation_energy_eV_per_atom": -0.601, "density_g_per_cm3": 5.89, "volume_Å3_per_atom": 12.76, "volume_above_vegards_law_percent": 0.5, "mean_nearest_neighbour_distances_Å": {"Ni–Al": 2.53, "Ni–Sc": 2.62}}, "structure": {"cell": {"a": 2.944}, "sites": [["Ni", "1a", 0, 0, 0], [{"Al": 0.733, "Sc": 0.267}, "1b", 0.5, 0.5, 0.5]], "relaxed_in": "r²SCAN", "starting_structure": "one between the relaxed NiAl and ScNi, both begun in the structure of NiAl, which is a measured one from the Crystallography Open Database"}, "ground_state": {"method": "r²SCAN", "program": "dft", "energy_above_hull_meV_per_atom": 46}, "notes_on_the_results": {"notes": ["Among measured and predicted phases the hull is of ScNi2Al (Fm-3m) and NiAl (Pm-3m), and lies 27 meV per atom below the end members in this structure, from which the mixing energy is taken.", "The mixing energy takes the end members on the cell's own k-points, and would be 19.3 meV per atom with them on their usual meshes. In our tests on small cells of metals, the k-points left errors of up to 4 meV per atom in the mixing energy.", "The structure is the supercell's average, in NiAl's symmetry, and the atoms lie up to 0.25 Å from its sites. A learned potential took the relaxation's first steps, and DFT finished it.", "The formation energy is relative to ferromagnetic fcc Ni, fcc Al and hcp Sc (ferromagnetic in r²SCAN, unlike the real metal; the moments lower that metal by about 40 meV per Sc atom)."]}, "run_times": {"this_property": ["r²SCAN single point, 5 runs (2 atoms): from 3 s (500 k-points, spin-polarised) to 26 s (4,200 k-points) on 4 vCPUs, summing to 38 s.", "r²SCAN relaxation, 2 runs (2 atoms, 5 steps): 4 s (3,456 k-points) and 5 s (9,826 k-points) on 4 vCPUs (Intel Xeon).", "r²SCAN single point with band energies (2 atoms, 2,048 k-points, bands at 288 k-points): 3 s on 4 vCPUs (Intel Xeon).", "The learned potential PET-OMat, first guess at the structure, which DFT may not use (2 atoms): 9 s on 4 vCPUs (AMD EPYC).", "r²SCAN single point, 11 runs: from 4 s (2 atoms, 13×13×13 k-mesh, light settings) to 48 s (2 atoms, 4,200 k-points) on 4 vCPUs (AMD EPYC), summing to 1.8 min.", "r²SCAN single point (60 atoms, 140 k-points): 2.9 min on 16 vCPUs (AMD EPYC).", "r²SCAN relaxation, 6 runs (2 atoms): from 5 s (1,024 k-points, 2 steps) to 12 s (6,912 k-points, 5 steps) on 4 vCPUs (AMD EPYC), summing to 55 s.", "r²SCAN relaxation (60 atoms, 60 k-points, 5 steps): 3.1 min on 16 vCPUs (AMD EPYC).", "r²SCAN single point with band energies (2 atoms, 1,372 k-points, bands at 231 k-points): 5 s on 4 vCPUs (AMD EPYC).", "The learned potential PET-MAD, relaxations of the shaken end members, with the choice of their supercell (60 atoms): 37 s on 4 vCPUs (AMD EPYC).", "icet and the learned potential PET-MAD, search for a special quasirandom structure, and its relaxation to start DFT from (60 atoms): 50 s on 4 vCPUs (AMD EPYC).", "Together these used 2.0 vCPU-hours.", "Its runs, timed or not, include those on its pure end members."]}}